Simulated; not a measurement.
{"formula": "Li3Sc3TcO8", "space_group": "R-3m", "property": "relaxed structure and formation energy", "method": {"name": "r²SCAN", "program": "dft", "known_error": "On oxides and halides in our tests, it missed measured formation enthalpies by 0.07 eV per atom and volumes by 1% on average. Its competing phases and elements may have used any of our builds. Put on one zero, their energies agreed within 0.13 meV per atom in nine of ten, but about one magnetic run in fifty ended in another state."}, "notes": ["A learned potential took the relaxation's first steps, and DFT finished it. No distortion of lower symmetry was looked for, except any that an order of spins or orbitals brings, so the crystal may be unstable against one.", "The hull is built from a list of measured and predicted phases of these elements, in the same method. Most of those were relaxed by a learned potential and then loosely by DFT, which in a few left the potential's cell as it was.", "In our tests the cohesive energies of 22 transition metals missed by 0.4 eV per atom on average, and a compound carries its elements' errors in proportion.", "The density takes Tc's mass number as 98.", "A label such as O1 counts that element's sites, in the structure's order.", "The formation energy is relative to bcc Li, hcp Sc (ferromagnetic in r²SCAN, unlike the real metal; the moments lower that metal by about 40 meV per Sc atom), hcp Tc and O₂ molecules.", "Our list of phases has no other structure of this formula, so none was compared.", "Technetium has no stable isotope, so this crystal is radioactive.", "Its gap is called direct or indirect in the zone of the magnetic cell, which is twice as large as the crystal's primitive cell and folds its bands.", "r²SCAN can choose the wrong magnetic order, or give one to a crystal that really has none."], "caution": "Some of these results are doubtful; see the notes after them.", "structure": {"cell": {"a": 6.189, "c": 14.606}, "sites": [["Li", "9d", 0.5, 0, 0.5], ["Sc", "9e", 0.5, 0, 0], ["Tc", "3a", 0, 0, 0], ["O", "6c", 0, 0, 0.258], ["O", "18h", 0.1594, 0.8406, 0.0744]], "relaxed_in": "r²SCAN", "before_relaxation": {"source": "a calculated one from the Alexandria database", "space_group": "R-3m", "cell": {"a": 6.234, "c": 14.839}, "sites": [["Li", "9d", 0.5, 0, 0.5], ["Sc", "9e", 0.5, 0, 0], ["Tc", "3a", 0, 0, 0], ["O", "6c", 0, 0, 0.2583], ["O", "18h", 0.1599, 0.8401, 0.0743]]}}, "values": {"formation_energy_eV_per_atom": -2.883, "energy_above_hull_meV_per_atom": 76, "cohesive_energy_eV_per_atom": 5.94, "band_gap_eV": 1.93, "gap_is_direct": false, "least_direct_gap_eV": 2.15, "density_g_per_cm3": 3.92, "volume_Å3_per_atom": 10.77, "magnetic_order": "antiferromagnetic", "kind_of_order_is_decided_in_this_method": true, "net_moment_μB_per_formula_unit": 0.0, "dimensions_of_bonding": 3, "is_polar": false, "nearest_neighbours_Å": {"Tc–O": 2.02, "Sc–O": 2.1, "Li–O": 2.21}, "neighbours": {"Li": "6 O (4 at 2.21 and 2 at 2.23 Å) [LiO₆ octahedron, angles 84 to 96°]", "Sc": "6 O (2 at 2.10 and 4 at 2.13 Å) [ScO₆ octahedron, angles 81 to 99°]", "Tc": "6 O at 2.02 Å [TcO₆ octahedron, angles 86 to 94°]", "O1": "3 Sc at 2.10 Å and 3 Li at 2.23 Å", "O2": "1 Tc at 2.02 Å, 2 Sc at 2.13 Å and 2 Li at 2.21 Å"}, "shortest_distances_of_other_pairs_Å": {"Li–Sc": 3.02, "Li–Tc": 3.02, "Li–Li": 3.09, "Sc–Sc": 3.09, "Sc–Tc": 3.09}, "lowest_mixture_of_other_formulas": [{"formula": "Li2TcO3", "space_group": "C2/m", "share_of_atoms": 0.4, "formation_energy_eV_per_atom": -2.017, "structure_is_from": "our own calculations"}, {"formula": "Sc2O3", "space_group": "Ia-3", "share_of_atoms": 0.333, "formation_energy_eV_per_atom": -3.857, "structure_is_from": "the Materials Project"}, {"formula": "LiScO2", "space_group": "I4_1/amd", "share_of_atoms": 0.267, "formation_energy_eV_per_atom": -3.247, "structure_is_from": "the Materials Project"}], "energy_above_that_mixture_meV_per_atom": 76}, "notes_on_the_results": {"notes": ["Through its 6 O, Li shares edges with 4 Li, 4 Sc and 2 Tc, and corners with 6 Sc. Through its 6 O, Sc shares edges with 4 Li, 4 Sc and 2 Tc, and corners with 6 Li. Through its 6 O, Tc shares edges with 6 Li and 6 Sc.", "Without a U, the gap in r²SCAN of a compound with moments on an open d shell can be several times too narrow."]}, "run_times": {"relaxation_and_ground_state": ["The learned potential PET-MAD, first guess at the structure, which DFT may not use (15 atoms): 17 s on 4 vCPUs (AMD EPYC).", "r²SCAN single point, 6 runs: from 6 s (15 atoms, 50 k-points, light settings) to 19 s (15 atoms, 6×6×6 k-mesh, spin-polarised) on 4 vCPUs (Intel Xeon), summing to 75 s.", "r²SCAN single point, 3 runs (30 atoms, spin-polarised): from 9 s (32 k-points, light settings) to 29 s (108 k-points) on 16 vCPUs (Intel Xeon), summing to 54 s.", "r²SCAN relaxation (15 atoms, 4×4×4 k-mesh, spin-polarised, 7 steps): 13 s on 16 vCPUs (Intel Xeon).", "r²SCAN single point with band energies, 2 runs (30 atoms, 108 k-points, spin-polarised): 24 s (bands at 37 k-points) and 63 s (bands at 91 k-points) on 16 vCPUs (Intel Xeon).", "Together these used 47 vCPU-minutes."]}}